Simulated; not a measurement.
{"film": "amorphous In–Ga–Zn oxide (In:Ga:Zn = 10:1:1)", "defect": "two H in an oxygen vacancy", "method": "Plane-wave PAW DFT in VASP 6.6.1, with the potentials In_d, Ga_d_GW, Zn, O and H, at 450 eV, in a periodic amorphous cell of about 72 metal atoms, made self-consistent at the one k-point (¼, ¼, ¼). Each run begins with a rough one in PBEsol, which in a charged cell gives a BRMIX warning, as it starts from neutral atoms. Every run is a single point at a structure that r²SCAN relaxed in our DFT code, in a cell that a learned potential had quenched. A defect's structure is a minimum from a search about one site. It needn't be the lowest there, nor its charge the stable one. The cell has one defect for about 100 O, and a uniform background cancels any charge. Its O are matched to the perfect film's by the least movement, which also names any vacant site, and a distance from the defect is from the nearest of that site and its H. r²SCAN and LAK are meta-GGAs, and HSE06 is a screened hybrid. A shift is a core electron's binding energy, as XPS sees it, less its element's mean in the perfect cell. An initial-state shift has no hole, and is that of the depth of r²SCAN's 1s level, for the metals too. A shift with the hole comes from the cost in total energy of taking an electron from one atom's O 1s, In 3d, Ga 2p or Zn 2p shell and out of the cell, while the valence electrons relax, without spin, and the atoms and the other core electrons are held. That cost less the 1s level's depth is set against its mean over eight O, or two atoms of that metal, drawn at random from the perfect cell, and the difference is added to the initial-state shift. A defect's cell is aligned with the perfect one on the levels of the half of the atoms that lie furthest from the defect. The atoms described are any hydroxyl's O, the nearest metal to any H on metal and, where electrons are trapped, the nearby metal or pair of metals whose spheres gain most s electrons in r²SCAN. Beside an H, those must also match the metals that hold the electrons in our DFT code. If that leaves no O or no metal, the most changed one is added, which is that within 4 Å whose 1s level the defect moves most, up or down. In, Ga and Zn count as bonded to O within 2.65, 2.35 and 2.5 Å, and to H within 2.45, 2.2 and 2.25, and H to O within 1.3.", "film's_making": "The film is modelled by 7 cubic, periodic and stoichiometric cells of 177 atoms, with no surface and no hydrogen of their own. A learned potential cooled each from a melt, at 30 K/ps from 1,900 to 700 K, at no pressure. Most compositions were cooled more slowly, but those like this one then tend to crystallise. 1 more of this film's cells was dropped for beginning to crystallise. r²SCAN relaxed the cells to zero pressure, though a cube keeps a shear stress of about 1 GPa, and aged them: it put a vacancy (neutral, and +2) or a proton at each O, or a hydride beside each metal atom, relaxed, undid that and relaxed again, and kept any form that was over 0.04 eV lower with no O–O or metal–metal bond. A wider search can still find lower ones. A sputtered or ALD film isn't made so, and its structure may differ.", "known_errors": "An initial-state shift can have the wrong sign beside a defect: in our first 450 or so defects, r²SCAN's hole added 0.4 to 1.0 eV at a hydroxyl, and took 0.3 to 1.0 eV from a metal with trapped electrons, 0.2 ± 0.1 from a hydride's metal and 0.1 ± 0.2 from an O beside a vacancy. Beside a charged defect that was alone, with no free carriers, the shifts would be roughly 0.2 eV higher for each positive charge and lower for each negative one, which can be 100% of them, and that isn't added. The few drawn atoms leave the zero of the shifts with a hole unsure by about 0.04 eV, or 8% of a shift of 0.5 eV. In five defects' cells, a cutoff of 600 eV or four k-points moved r²SCAN's shifts by at most 0.01 eV, or 2% of their mean size. Between gases, such shifts were within about 5% of those of PySCF with all electrons, though each metal had only two or three gases. No larger cell was tried, and no second code has repeated a film.", "lab_check": "Against hydroxyls' measured O 1s shifts in eight crystalline hydroxides and oxyhydroxides, r²SCAN's were 14% (0.16 eV) off on average, mostly too small, which passes our bar of 25%. LAK's and HSE06's were 12% off. In amorphous InGaZnO₄, ZnGa₂O₄ and ZnAl₂O₄, seven separations of O 1s from a metal's line, less the same in that metal's own oxide, were 92% (0.23 eV) off in r²SCAN, which misses that bar, though the sources themselves scatter by 0.1 to 0.3 eV. The shifts of metal–metal bonds in GaSe and InSe had the right sign and were 33% too small, but are too few for a test. No shift at a vacancy or a hydride was checked.", "series": "XPS shifts: pairs of H in oxygen vacancies in amorphous In–Ga–Zn oxide (In:Ga:Zn = 10:1:1)", "cell": {"name": "cell 4, site 117", "atoms_with_no_defect": "In60 Ga6 Zn6 O105", "side_Å": 13.36, "film's_density_g/cm³": 6.57}, "charge": "+2", "hydrogen_is": "one H on metal and a hydroxyl", "metals_about_the_vacant_site_in_the_perfect_film": "In3", "atoms_within_4_Å_of_the_defect_or_described_below,_by_their_numbers_in_this_cell,_xyz_in_Å": "the vacant site: -0.16 -0.02 -0.36; H 176: 0.00 0.00 0.00; H 177: -1.18 3.90 -1.30; O 83: -0.86 4.81 -1.22; In 59: -1.26 1.18 0.42; In 51: 1.05 -1.57 0.79; In 33: 1.28 0.74 -2.01; O 89: 1.91 -1.10 -1.15; O 173: -2.29 1.62 -1.28; In 52: -2.07 6.23 -2.21; In 15: 1.19 5.11 -2.00; O 156: -0.40 2.91 1.16; O 103: 1.91 1.97 -0.45; O 166: 0.67 3.57 -3.40; O 98: -0.65 -1.95 2.02; O 79: -0.27 0.44 -3.25; O 93: 0.07 -3.09 -0.85; O 112: -2.57 0.42 1.75; O 150: -2.52 -1.65 -1.71; In 44: -2.29 0.10 -2.73; Ga 63: -0.74 4.02 -4.47; Ga 65: 1.37 3.34 0.68; O 164: -3.39 6.21 -0.47; O 154: 2.53 -0.59 2.04; O 128: 1.73 5.04 0.07; O 131: -1.16 5.82 -4.15; O 87: -2.16 2.81 -4.44; Ga 61: -2.11 -1.10 2.68; In 10: 1.04 -2.60 -2.63; In 24: -1.88 -6.58 0.95; O 158: -3.88 5.58 -3.27; O 162: -4.85 3.35 -2.16; O 80: -1.12 -5.65 -0.78; In 54: -4.36 1.70 -1.07", "atoms": [{"line": "O 1s of atom 83", "is": "a hydroxyl's O", "neighbours_(and_how_many_O_each_metal_has)": "In at 2.12 Å (6 O), In at 2.20 Å (5 O); H at 0.968 Å", "from_the_defect_Å": 0.97, "in_the_perfect_film": "In at 2.08 Å (6 O), In at 2.12 Å (5 O), In at 2.17 Å (5 O)", "moved_from_there_Å": 0.39, "initial-state_shift_in_r²SCAN_eV": 0.74, "of_which_the_change_from_the_perfect_film_eV": 1.2, "shift_with_the_hole_eV": {"r²SCAN": 1.7, "LAK": 1.85, "HSE06": 1.72}}, {"line": "In 3d of atom 59", "is": "the nearest metal to an H on metal", "neighbours": "O at 2.01, 2.04 and 2.07 Å; H at 1.77 Å; nearest metal Ga at 3.32 Å", "from_the_defect_Å": 1.77, "in_the_perfect_film": "O at 2.01, 2.03, 2.04 and 2.06 Å; nearest metal In at 3.39 Å", "moved_from_there_Å": 0.25, "initial-state_shift_in_r²SCAN_eV": 0.74, "of_which_the_change_from_the_perfect_film_eV": 0.64, "shift_with_the_hole_eV": {"r²SCAN": 0.64, "LAK": 0.6, "HSE06": 0.69}}], "other_atoms_within_4_Å": {"columns": "the atom (and its neighbours), its distance from the defect in Å, its initial-state shift in r²SCAN, and the change in that from the perfect film, in eV", "rows": ["In 51 (5 O and 1 H, was 6 O) 2.04 0.52 0.57", "In 33 (4 O, was 5 O) 2.33 0.52 0.70", "O 89 (In3Zn) 2.46 0.62 0.56", "O 173 (In3) 2.53 0.48 0.23", "In 52 (6 O) 2.66 0.07 0.14", "In 15 (5 O) 2.75 0.21 0.21", "O 156 (In2Ga) 2.76 0.92 0.07", "O 103 (In2Ga) 2.78 0.37 0.33", "O 166 (In2Ga) 2.82 -0.09 0.12", "O 98 (In2Ga) 2.89 0.12 0.22", "O 79 (In3) 2.93 0.31 0.31", "O 93 (In4) 3.11 0.31 0.25", "O 112 (In2Ga) 3.13 0.24 0.09", "O 150 (In2Zn) 3.17 -0.49 0.01", "In 44 (5 O, was 4 O) 3.19 -0.14 -0.06", "Ga 63 (4 O) 3.21 0.17 0.07", "Ga 65 (4 O) 3.28 0.42 0.11", "O 164 (In4) 3.29 0.22 0.19", "O 154 (In3) 3.31 0.13 0.13", "O 128 (InGa2) 3.41 0.20 0.13", "O 131 (In2Ga) 3.44 -0.16 0.04", "O 87 (InGaZn) 3.47 0.48 0.09", "Ga 61 (4 O) 3.59 -0.12 0.07", "In 10 (5 O) 3.64 0.26 0.18", "In 24 (5 O) 3.73 0.36 0.09", "O 158 (In4) 3.74 0.00 0.02", "O 162 (In3Zn) 3.81 0.09 0.06", "O 80 (In4) 3.85 0.11 0.51", "In 54 (5 O) 3.88 -0.06 0.17"]}, "initial-state_shifts_in_r²SCAN_of_the_cell's_103_O_other_than_a_hydroxyl's": {"mean_change_from_the_perfect_film_of_the_18_within_4_Å_eV": 0.19, "greatest_eV": {"here": 0.92, "at_the_same_sites_in_the_perfect_film": 0.85}, "number_over_+0.8_eV": {"here": 1, "at_the_same_sites_in_the_perfect_film": 1}}, "rough_addition_to_the_shifts_beside_the_defect_if_it_were_alone,_with_no_background_or_free_carriers,_as_a_point_charge_in_the_film's_calculated_static_permittivity_eV": 0.35, "mean_seconds_for_one_hole_on_16_vCPUs,_with_the_last_two_starting_from_r²SCAN's_orbitals": {"the start in PBEsol": 315, "r²SCAN": 510, "LAK": 603, "HSE06": 3090}, "run_times": ["r²SCAN ground state, with core levels and field gradients, in VASP, 2 runs (177 to 178 atoms): 661 to 797 s each on 16 vCPUs (AMD EPYC, Intel Xeon).", "single points with a core hole in r²SCAN, then LAK, then HSE06, in VASP, 2 runs (178 atoms): 4,321 to 4,722 s each on 16 vCPUs (AMD EPYC, Intel Xeon).", "LAK ground state, with core levels and field gradients, in VASP (178 atoms): 1,123 s on 16 vCPUs (AMD EPYC).", "HSE06 ground state, with core levels and field gradients, in VASP (178 atoms): 4,055 s on 16 vCPUs (AMD EPYC)."]}